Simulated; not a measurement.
{"material": "amorphous Si₉₃Mg₇ oxynitride with 40% N", "family": "silicate glasses and oxynitrides", "design": {"base": "Si", "second": "Mg", "second_percent": 7, "third": null, "third_percent": 0, "fourth": null, "fourth_percent": 0, "nitrogen": 40}, "nominal_atomic_percent": {"Mg": 2.68, "N": 24.66, "O": 37.0, "Si": 35.65}, "method": "The learned potential PET-MAD-S 1.6 cooled 6 melts of about 100 atoms (starting temperature 3900 to 4200 K) at 87 to 92 K/ps, with its pressure corrected to DFT's, to 45% of their starting temperature, and then to 300 K in a few ps. r²SCAN+rVV10 then relaxed each glass's atoms and volume at 0 K. Springs kept the hot anions from pairing. So fast a quench leaves more disorder than a real glass has, and the composition may really crystallise or unmix. VASP then calculated the cells in r²SCAN+rVV10 at one k-point, without spin. A cell counts as relaxed if no force is over 0.15 eV/Å. A learned potential proposes how the ions follow a strain or a field, and directions in which it slides are pinned. That can leave one cell's modulus a fifth too high. The moduli are Voigt's averages, an upper bound. Neighbours are counted within 1.32 times the cation's usual distance to its three nearest anions, and their means are over the cations. The mean bond length averages each kind of bond's median. The formation energy is from the elements' crystals and molecules, whose runs had their own cutoff and k-meshes, with no correction. The electrons' responses are plain r²SCAN's. The spectrum is of independent electrons on a finer mesh, with the empty bands raised by HSE06's shift. Tauc's line is fitted where α is 30,000 to 200,000 per cm, and no gap is given where it ends well below the cells' lowest transitions. The index is at 633 nm, from ε∞ in a finite field, with that spectrum's dispersion.", "check_against_measurements": {"summary": "Against measurements on dense films and bulk glasses of oxides and oxynitrides, this method's mean error, and its root-mean-square error in a change, were: density 1% low and 5% (45 cases); Young's modulus 18% low and 21% (29 cases); index 1% high and 3% (34 cases); dielectric constant κ 3% low and 37% (76 cases); Tauc gap 13% low and 23% (31 cases, and 1 with no value). Over amorphous materials of all sorts, they were 1% high and 2% for 50 bond lengths, and 1% high and 13% for 53 coordination numbers. No formation energy or thermal conductivity was compared.", "properties": {"density": {"bar": "met", "least_change_taken_as_resolved": "12%"}, "Young's modulus": {"bar": "missed, with an error in a change of 21% (23% among films), against a bar of 11% and 64% for predicting no change", "least_change_taken_as_resolved": "26%"}, "refractive index": {"bar": "missed, with an error in a change of 4.1% among films, against a bar of 3.5% and 19% for predicting no change", "least_change_taken_as_resolved": "7%"}, "dielectric constant κ": {"bar": "missed, with an error in a change of 37% (45% among films), against a bar of 15% and 90% for predicting no change", "least_change_taken_as_resolved": "57%"}, "Tauc gap": {"bar": "missed, with an error in a change of 23%, against a bar of 9% and 39% for predicting no change", "least_change_taken_as_resolved": "26%"}, "mean bond length": {"bar": "missed, with an error in a change of 2.7% among films, against a bar of 2% and 22% for predicting no change", "least_change_taken_as_resolved": "4%"}, "mean coordination number": {"bar": "missed, with an error in a change of 13% (15% among films), against a bar of 10% and 69% for predicting no change", "least_change_taken_as_resolved": "17%"}}}, "density_g_per_cm3": {"mean": 2.645, "standard_error": 0.052, "cells": 6}, "youngs_modulus_gpa": {"mean": 129.938, "standard_error": 9.105, "cells": 6}, "refractive_index": {"mean": 1.702, "standard_error": 0.014, "cells": 4}, "static_dielectric_constant": {"mean": 5.933, "standard_error": 0.23, "cells": 4}, "tauc_gap_ev": {"mean": 5.119, "standard_error": 0.052, "cells": 4}, "mean_coordination": {"mean": 4.013, "standard_error": 0.022, "cells": 6}, "mean_bond_length_angstrom": {"mean": 1.711, "standard_error": 0.003, "cells": 6}, "formation_energy_ev_per_atom": {"mean": -2.099, "standard_error": 0.009, "cells": 6}, "reuss_lower_bound_on_youngs_modulus_gpa": 122.369, "neighbours": {"Mg": {"N": {"number": 1.75, "median_distance_angstrom": 2.09}, "O": {"number": 2.812, "median_distance_angstrom": 2.078}}, "N": {"Mg": {"number": 0.189, "median_distance_angstrom": 2.09}, "Si": {"number": 2.811, "median_distance_angstrom": 1.728}}, "O": {"Mg": {"number": 0.203, "median_distance_angstrom": 2.078}, "Si": {"number": 1.955, "median_distance_angstrom": 1.632}}, "Si": {"N": {"number": 1.944, "median_distance_angstrom": 1.728}, "O": {"number": 2.028, "median_distance_angstrom": 1.632}}}, "spectrum": {"note": "Near and below the gap it includes the defect states that so fast a quench leaves.", "photon_energy_ev": [4.1, 4.6, 5.1, 5.6, 6.1, 6.6, 7.1, 7.6, 8.1], "epsilon_2": [0.001, 0.006, 0.012, 0.078, 0.214, 0.366, 0.584, 0.87, 1.199]}, "notes_on_the_results": {"remarks": ["HSE06's highest filled and lowest empty levels at Γ, which may be a defect's, lie 4.01, 4.87, 4.21, 4.73 eV apart in the cells. It puts the six levels on each side of the gap 0.99 eV further apart, on average, than r²SCAN does.", "Tauc's line is fitted to the cells' mean r²SCAN spectrum of independent electrons, raised by that much, where α is 30,000 to 200,000 cm⁻¹. α first reaches 10,000 cm⁻¹ at 5.50 eV and 100,000 cm⁻¹ at 7.10 eV.", "The cells' own indices are 1.699, 1.724, 1.663, 1.721, and those cells' mean density is 2.635 g/cm³."]}, "run_times": ["melt and quench on the learned potential PET-MAD-S 1.6 (with VASP's single points, to correct its pressure), 6 runs (97 to 104 atoms): 5,068 to 9,355 s each on 4 vCPUs (AMD EPYC).", "r²SCAN+rVV10 relaxation in VASP, 6 runs (97 to 104 atoms): 272 to 1,177 s each on 16 vCPUs (AMD EPYC, Intel Xeon).", "r²SCAN response to a field in VASP, 4 runs (97 to 104 atoms): 1,063 to 1,757 s each on 16 vCPUs (AMD EPYC, Intel Xeon).", "r²SCAN+rVV10 force constants in VASP, 4 runs (97 to 104 atoms): 483 to 791 s each on 16 vCPUs (AMD EPYC, Intel Xeon).", "r²SCAN+rVV10 elastic constants in VASP, 6 runs (97 to 104 atoms): 592 to 1,017 s each on 16 vCPUs (AMD EPYC, Intel Xeon).", "HSE06 levels in VASP, 4 runs (97 to 104 atoms): 102 to 147 s each on 16 vCPUs (AMD EPYC, Intel Xeon).", "r²SCAN optical spectrum in VASP, 4 runs (97 to 104 atoms): 336 to 569 s each on 16 vCPUs (AMD EPYC, Intel Xeon)."]}